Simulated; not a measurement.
{"material": "amorphous SiO₂/largely crystalline HfO₂ with an oxide layer of 50% Gd and 50% Yb", "family": "dipole layers between amorphous silica and largely crystalline hafnia", "design": {"dopant": "Gd", "codopant": "Yb", "share": 50}, "added_cations_1e14_per_cm2": {"Gd": 3.63, "Yb": 3.63}, "method": "Learned potentials made this structure. NEP89 quenched the two films, and PET-MAD relaxed them, and then, with every mass set to 25 u, melted the middle of the stack at 5000 K, held it at 3200 K for 4.5 ps, cooled it to 1400 K in 9 ps and then to 100 K, and relaxed it. r²SCAN in VASP at 420 eV (PAW, Γ point, dipole correction) then relaxed it for up to 12 steps, towards 0.12 eV/Å. Atoms tagged 0 stayed where the potentials put them, and those tagged 2 moved as one body. A threshold shift is the vacuum step of a blank, which is the same stack with a layer of HfO₂, less this stack's. The learned potential is poor for open 4f shells, so it melted Y in place of Gd, and only the DFT relaxation tells the two apart. There Gd is trivalent, with its 4f electrons held in the core, so their levels are left out of the gap. The learned potential is poor for open 4f shells, so it melted Lu in place of Yb, and only the DFT relaxation tells the two apart. There Yb is trivalent, with its 4f electrons held in the core, so their levels are left out of the gap. Our DFT code has no PAW file of Eu, Gd or Yb with 4f in the core, so VASP calculated these cells. The undoped ones are our DFT code's.", "check_against_measurements": "This method missed its check: for six elements, differences between mean shifts were 0.32 V off, where 0.25 was allowed and predicting no change gives 0.44. That supports a large change's direction, and not its size. The other quantities are unchecked. Measured with Gd alone, in other stacks: about −0.35 V from a cap of unknown dose, though +0.11 V without the gate's silicon overlayer (Caraveo-Frescas et al., Applied Physics Letters, 2012). No measured shift was compared for Yb.", "limits": "There is no silicon channel, gate metal or fixed charge, and the layer was put at the interface by hand. The potentials have no explicit long-range electrostatics. PET-MAD's energies favour large dipoles more than r²SCAN's do, so it probably exaggerates differences between layers. The slab's free faces can set its gap. The melt's height is fixed by an assumed volume for each oxide, which the added thickness mostly repeats.", "note": "This is one small glass. Its step scatters from glass to glass by 0.6 to 1.2 V, depending on the layer, so only the mean of many is a prediction. A state's shares are of its weight inside VASP's PAW spheres, and another division would give other shares.", "zero_of_the_shifts": "The blank only adds HfO₂ to HfO₂, which should shift nothing, yet its vacuum step lies 0.26 ± 0.05 V from that of the stack with no layer, for an unknown cause. So the zero of these shifts is unsure by about that much, and those from the blank were mostly more negative than the measured ones.", "threshold_shift_of_all_cells_V": {"mean": -0.424, "standard_error": 0.083, "cells": 128, "mean_from_the_stack_with_no_layer": -0.159}, "r2SCAN": {"vacuum_step_hafnia_less_silica_eV": -0.258, "slab_gap_eV": 3.576, "highest_filled_state_shares": {"O": 0.92, "Si": 0.0, "Hf": 0.06, "Yb": 0.02, "Gd": 0.0}, "lowest_empty_state_shares": {"O": 0.54, "Si": 0.23, "Hf": 0.0, "Yb": 0.0, "Gd": 0.22}, "threshold_shift_V": -1.402, "largest_force_left_eV_per_angstrom": 0.15, "dopants": {"Gd": {"effective_coordination_number": 4.56, "oxygen_bond_angstrom": 2.26, "share_of_its_oxygens_on_Si": 0.62, "share_of_its_oxygens_on_Hf": 0.38}, "Yb": {"effective_coordination_number": 5.24, "oxygen_bond_angstrom": 2.201, "share_of_its_oxygens_on_Si": 0.18, "share_of_its_oxygens_on_Hf": 0.91}}, "Si_O_Si_bridges": 41, "oxygens_on_one_Si": 13, "O_O_bonds": 0}, "structure_from_the_learned_potentials": {"cell_angstrom": [10.5, 10.5, 29.0], "elements": "O O O O O O Si O O O O Si O Si O O O O O O Si Si O O O Si O O Si Si O O Si O O O Si Si O O O Si O Si O Si O O O O O Si Si Si O O Si Si O Si O Si O Si O O O Si O O O Si O Hf Hf O O Hf O Hf Hf O O Hf O O Hf O O O O O Hf Hf Hf O O O O O O Hf O Hf O O O Hf O Hf O Hf Hf Hf O O Hf O O O O O O Hf O O O O O O O O Hf O O O Hf Hf O O Hf Hf O O O Yb Gd O Gd O Yb Yb Yb O O O Gd O O O O O O Gd", "tags": "01110010100100101010101110010100001011001011010001100111001001001101110112221122112222222111111122212222122211122111112121111222112112212122211111111111111111111111", "positions_angstrom": [[5.513, 0.102, 5.47], [1.412, 7.422, 10.75], [0.816, 2.025, 16.52], [5.884, 7.249, 10.6], [1.048, 9.253, 6.233], [4.401, 6.578, 8.358], [4.291, 3.944, 9.484], [0.268, 1.223, 5.429], [6.921, 1.168, 12.396], [9.171, 1.807, 7.415], [7.974, 6.078, 5.301], [3.324, 1.794, 12.323], [6.774, 4.021, 6.279], [9.333, 6.546, 8.042], [10.326, 1.133, 11.953], [2.059, 8.61, 8.547], [9.55, 9.11, 11.503], [5.366, 3.629, 8.36], [9.511, 6.428, 9.673], [2.837, 3.448, 8.92], [4.946, 7.794, 9.351], [8.251, 4.642, 6.079], [4.778, 4.538, 10.799], [7.204, 7.241, 12.77], [4.314, 0.908, 11.384], [6.03, 10.327, 8.484], [4.247, 4.987, 6.316], [6.36, 0.152, 10.003], [10.263, 1.562, 8.567], [2.175, 8.697, 10.128], [8.074, 7.434, 7.488], [4.642, 2.486, 6.062], [9.298, 1.867, 5.795], [9.106, 3.44, 5.357], [0.029, 10.494, 14.258], [2.879, 0.58, 5.969], [5.863, 0.345, 11.567], [0.3, 6.285, 10.812], [4.71, 0.629, 7.943], [7.489, 8.835, 5.374], [1.443, 10.012, 10.684], [4.408, 0.924, 6.353], [1.11, 4.914, 10.532], [5.102, 2.256, 14.8], [7.22, 0.104, 7.43], [3.795, 6.279, 14.309], [5.75, 8.758, 8.247], [9.016, 5.047, 7.468], [2.831, 7.26, 6.413], [9.656, 0.455, 9.574], [2.384, 2.75, 11.35], [1.318, 0.357, 6.349], [1.547, 7.996, 7.14], [1.638, 3.448, 10.103], [2.525, 5.432, 13.812], [9.946, 6.28, 12.174], [7.268, 7.373, 6.054], [4.265, 6.544, 6.736], [5.708, 9.364, 12.242], [5.257, 3.793, 6.748], [1.049, 0.831, 7.886], [5.747, 7.773, 12.261], [5.643, 7.14, 6.094], [7.098, 10.354, 5.818], [4.341, 2.449, 13.367], [3.796, 8.545, 10.243], [0.276, 7.023, 7.422], [10.323, 10.367, 10.935], [4.498, 7.13, 13.044], [0.332, 2.813, 9.406], [8.124, 0.929, 5.157], [0.607, 1.248, 13.399], [10.124, 7.177, 15.051], [0.348, 1.918, 23.413], [0.349, 7.173, 23.411], [5.601, 3.071, 23.834], [6.438, 3.205, 14.668], [0.34, 2.105, 19.944], [9.102, 8.323, 23.836], [9.099, 9.758, 22.307], [0.418, 9.16, 19.252], [7.005, 0.66, 18.498], [2.094, 8.321, 23.837], [7.348, 7.174, 23.416], [7.348, 0.669, 21.826], [3.848, 0.669, 21.824], [2.099, 4.507, 22.314], [5.599, 8.322, 23.843], [9.099, 5.88, 23.784], [9.002, 2.181, 20.135], [5.494, 9.42, 20.16], [0.344, 3.65, 18.621], [1.859, 7.124, 17.078], [7.142, 0.08, 16.448], [7.321, 9.177, 19.166], [7.77, 7.22, 18.758], [7.352, 3.395, 22.019], [3.849, 5.92, 21.829], [0.352, 5.912, 21.831], [2.928, 5.49, 17.727], [0.35, 3.386, 22.022], [3.848, 7.171, 23.415], [5.596, 0.631, 23.781], [2.098, 9.756, 22.306], [3.416, 8.321, 17.821], [0.348, 8.636, 22.013], [2.101, 5.878, 23.785], [5.6, 4.511, 22.31], [3.212, 7.284, 15.51], [3.79, 8.346, 19.744], [3.498, 2.971, 18.718], [5.598, 9.759, 22.312], [9.102, 4.509, 22.313], [7.244, 5.383, 19.221], [4.913, 6.735, 19.388], [8.91, 9.406, 17.731], [6.836, 4.721, 15.982], [5.755, 5.106, 17.711], [2.097, 3.068, 23.842], [9.119, 9.432, 20.236], [3.849, 3.394, 22.025], [8.051, 4.149, 17.755], [0.824, 4.643, 16.12], [3.952, 4.713, 19.323], [5.856, 4.098, 20.164], [9.098, 0.628, 23.78], [3.85, 8.642, 22.026], [0.348, 0.662, 21.828], [9.054, 4.97, 20.198], [8.765, 4.286, 15.169], [7.348, 5.921, 21.832], [10.294, 6.458, 17.817], [0.393, 5.549, 19.566], [9.099, 3.07, 23.839], [5.597, 5.88, 23.784], [2.158, 9.626, 20.221], [7.349, 1.925, 23.409], [9.787, 3.381, 16.708], [7.348, 8.643, 22.025], [2.097, 0.626, 23.778], [3.848, 1.921, 23.41], [8.951, 7.606, 16.688], [2.085, 4.64, 20.269], [1.554, 7.302, 19.386], [2.206, 1.023, 13.21], [2.466, 3.354, 16.91], [8.23, 2.511, 13.493], [8.214, 3.999, 12.077], [7.77, 5.729, 11.281], [0.095, 2.725, 13.854], [10.373, 0.185, 16.408], [6.99, 2.053, 20.034], [5.103, 7.13, 16.989], [6.262, 8.944, 17.346], [4.139, 2.796, 15.922], [8.65, 1.555, 16.234], [0.373, 5.08, 14.102], [0.804, 8.859, 17.232], [0.466, 0.605, 18.744], [8.274, 9.273, 15.326], [7.343, 6.642, 16.074], [5.073, 5.661, 15.148], [5.762, 0.81, 15.233], [9.147, 8.45, 13.506]]}, "structure_after_r2SCAN": {"cell_angstrom": [10.5, 10.5, 29.0], "elements": "O O O O O O Si O O O O Si O Si O O O O O O Si Si O O O Si O O Si Si O O Si O O O Si Si O O O Si O Si O Si O O O O O Si Si Si O O Si Si O Si O Si O Si O O O Si O O O Si O Hf Hf O O Hf O Hf Hf O O Hf O O Hf O O O O O Hf Hf Hf O O O O O O Hf O Hf O O O Hf O Hf O Hf Hf Hf O O Hf O O O O O O Hf O O O O O O O O Hf O O O Hf Hf O O Hf Hf O O O Yb Gd O Gd O Yb Yb Yb O O O Gd O O O O O O Gd", "tags": "01110010100100101010101110010100001011001011010001100111001001001101110112221122112222222111111122212222122211122111112121111222112112212122211111111111111111111111", "positions_angstrom": [[5.513, 0.102, 5.47], [1.41, 7.425, 10.737], [0.544, 2.064, 16.55], [5.811, 7.231, 10.608], [1.048, 9.253, 6.233], [4.401, 6.578, 8.358], [4.3, 3.896, 9.506], [0.268, 1.223, 5.429], [6.793, 1.175, 12.395], [9.171, 1.807, 7.415], [7.974, 6.078, 5.301], [3.208, 1.752, 12.297], [6.774, 4.021, 6.279], [9.333, 6.546, 8.042], [10.244, 1.118, 11.932], [2.059, 8.61, 8.547], [9.507, 9.085, 11.461], [5.366, 3.629, 8.36], [9.504, 6.426, 9.662], [2.837, 3.448, 8.92], [4.925, 7.805, 9.35], [8.251, 4.642, 6.079], [4.827, 4.488, 10.81], [7.092, 7.199, 12.781], [4.208, 0.859, 11.37], [6.03, 10.327, 8.484], [4.247, 4.987, 6.316], [6.306, 0.145, 10.013], [10.263, 1.562, 8.567], [2.159, 8.716, 10.13], [8.074, 7.434, 7.488], [4.642, 2.486, 6.062], [9.298, 1.867, 5.795], [9.106, 3.44, 5.357], [-0.12, 10.49, 14.256], [2.879, 0.58, 5.969], [5.763, 0.319, 11.566], [0.274, 6.311, 10.811], [4.71, 0.629, 7.943], [7.489, 8.835, 5.374], [1.398, 10.022, 10.665], [4.408, 0.924, 6.353], [1.079, 4.931, 10.52], [4.872, 2.264, 14.791], [7.22, 0.104, 7.43], [3.561, 6.27, 14.246], [5.75, 8.758, 8.247], [9.016, 5.047, 7.468], [2.831, 7.26, 6.413], [9.635, 0.456, 9.551], [2.305, 2.719, 11.316], [1.318, 0.357, 6.349], [1.547, 7.996, 7.14], [1.603, 3.467, 10.084], [2.321, 5.41, 13.701], [9.889, 6.329, 12.148], [7.268, 7.373, 6.054], [4.265, 6.544, 6.736], [5.631, 9.336, 12.241], [5.257, 3.793, 6.748], [1.049, 0.831, 7.886], [5.636, 7.739, 12.265], [5.643, 7.14, 6.094], [7.098, 10.354, 5.818], [4.212, 2.457, 13.312], [3.78, 8.582, 10.227], [0.276, 7.023, 7.422], [10.274, 10.354, 10.92], [4.347, 7.12, 13.01], [0.304, 2.845, 9.364], [8.124, 0.929, 5.157], [0.489, 1.228, 13.391], [9.97, 7.172, 15.1], [-0.004, 1.918, 23.333], [-0.003, 7.173, 23.331], [5.249, 3.071, 23.755], [6.194, 3.234, 14.729], [-0.085, 2.069, 19.939], [8.75, 8.323, 23.756], [8.747, 9.758, 22.228], [0.058, 9.142, 19.207], [6.693, 0.662, 18.433], [1.741, 8.32, 23.758], [6.996, 7.174, 23.336], [6.996, 0.669, 21.747], [3.496, 0.669, 21.745], [1.746, 4.507, 22.235], [5.247, 8.322, 23.764], [8.747, 5.88, 23.705], [8.581, 2.186, 20.061], [5.148, 9.467, 20.086], [0.027, 3.632, 18.644], [1.507, 7.1, 16.962], [6.9, 0.069, 16.427], [6.976, 9.181, 19.122], [7.436, 7.246, 18.726], [7.0, 3.395, 21.94], [3.496, 5.92, 21.75], [-0.0, 5.912, 21.752], [2.619, 5.543, 17.683], [-0.002, 3.386, 21.942], [3.496, 7.171, 23.336], [5.244, 0.631, 23.702], [1.745, 9.756, 22.226], [3.054, 8.321, 17.731], [-0.004, 8.636, 21.933], [1.749, 5.878, 23.706], [5.248, 4.511, 22.23], [2.908, 7.262, 15.424], [3.422, 8.427, 19.644], [3.335, 3.075, 18.66], [5.246, 9.759, 22.232], [8.75, 4.509, 22.234], [6.953, 5.409, 19.196], [4.528, 6.806, 19.338], [8.577, 9.435, 17.713], [6.603, 4.784, 15.982], [5.504, 5.202, 17.674], [1.744, 3.068, 23.763], [8.766, 9.424, 20.184], [3.497, 3.394, 21.945], [7.754, 4.164, 17.73], [0.576, 4.676, 16.13], [3.624, 4.825, 19.322], [5.524, 4.179, 20.116], [8.745, 0.628, 23.7], [3.497, 8.642, 21.947], [-0.004, 0.662, 21.748], [8.738, 4.98, 20.151], [8.54, 4.28, 15.197], [6.995, 5.921, 21.752], [9.954, 6.432, 17.793], [0.077, 5.556, 19.528], [8.747, 3.07, 23.76], [5.245, 5.88, 23.704], [1.797, 9.649, 20.153], [6.997, 1.925, 23.329], [9.528, 3.426, 16.742], [6.996, 8.642, 21.945], [1.745, 0.626, 23.698], [3.495, 1.921, 23.331], [8.695, 7.638, 16.672], [1.766, 4.672, 20.213], [1.202, 7.321, 19.34], [2.086, 0.983, 13.178], [2.212, 3.376, 16.912], [8.059, 2.438, 13.661], [8.255, 4.038, 12.304], [7.698, 5.658, 11.306], [-0.016, 2.69, 13.87], [10.117, 0.215, 16.413], [6.565, 2.056, 19.952], [4.759, 7.15, 16.948], [5.97, 8.95, 17.275], [3.801, 2.733, 15.841], [8.4, 1.573, 16.184], [0.134, 5.009, 14.038], [0.43, 8.822, 17.201], [0.092, 0.591, 18.719], [8.094, 9.312, 15.303], [7.131, 6.677, 16.005], [4.814, 5.673, 15.132], [5.558, 0.824, 15.196], [9.051, 8.459, 13.514]]}, "run_times": ["melt and quench of 2 cells with the learned potential PET-MAD, 64 runs (164 atoms): 2,868 to 4,470 s each on 4 vCPUs (AMD EPYC, Intel Xeon).", "r²SCAN relaxation in VASP, 128 runs (164 atoms): 917 to 5,126 s each on 16 vCPUs (AMD EPYC, Intel Xeon).", "HSE06 single point in VASP, 4 runs (164 atoms): 1,371 to 2,022 s each on 16 vCPUs (AMD EPYC, Intel Xeon)."]}